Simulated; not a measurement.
{"formula": "SrSbTe2F", "space_group": "P4/nmm", "property": "phonon spectrum", "method": {"name": "harmonic phonons by finite displacements in r²SCAN+rVV10", "program": "Our DFT code for the forces and phonopy 4.13 for the interpolation, with our own scripts for the force constants and sums", "known_error": "In our tests of r²SCAN, 11 of 136 crystals with a measured structure had an imaginary mode, and in 7 crystals whose lowest mode was at 20i to 73i cm⁻¹, VASP's lay within 9 cm⁻¹ of it."}, "notes": ["The force constants are from frozen waves at 6 distinct wavevectors, on a superlattice that is at least 8 Å across.", "The band gap in r²SCAN+rVV10 is too small for Born charges, so the LO–TO splitting is left out near Γ, and the top of each band of modes may be too low. So may the highest frequency, and any gap between the bands may be too wide or not be real.", "The zone's boundary is listed only where a wave doubles the cell.", "In a metal an imaginary mode can depend on the functional: in our test on a compound without moments, one of about 70i cm⁻¹ in r²SCAN was a real 75 in PBEsol.", "The k-points can move a metal's low modes far: in our tests a denser mesh raised one by half in one metal, and made a large imaginary one real in another.", "The dispersion's lines are in the reciprocal axes of the conventional cell, and run from Γ up to the wave that doubles the primitive cell. A point with * is interpolated, which is least sure for the lowest branches, and can make a real mode imaginary. On a superlattice under 10 Å across, a low mode with * can be off by half or more, as one was in our test of HfVGe. Without the LO–TO splitting, its longitudinal modes may be too low at ζ = 0, and any interpolated point is less sure.", "A negative frequency is an imaginary one.", "The values leave out spin–orbit coupling.", "The remaining notes are on the crystal's structure and ground state.", "Without spin–orbit coupling, a narrow gap in r²SCAN+rVV10 of a compound of Sb, Te, Hg or Tl can be too wide as well as too narrow."], "caution": "Some of these results are doubtful; see the notes after them.", "values": {"has_imaginary_modes": true, "most_imaginary_frequency_cm-1": -84, "most_imaginary_at": "Γ", "highest_frequency_cm-1": 298, "optical_frequencies_at_gamma_cm-1": [-84, -84, -75, -75, 30, 30, 34, 34, 53, 57, 58, 58, 79, 98, 102, 102, 133, 133, 148, 168, 194, 212, 212, 225, 262, 262, 282], "frequencies_at_zone_boundary_cm-1": {"Z": [-84, -84, -75, -75, 17, 17, 21, 21, 29, 35, 37, 37, 57, 57, 69, 80, 95, 102, 102, 133, 133, 149, 178, 198, 212, 212, 225, 262, 262, 298], "A": [48, 48, 50, 50, 59, 59, 66, 66, 70, 70, 76, 76, 77, 77, 85, 85, 97, 97, 133, 133, 169, 169, 174, 174, 189, 189, 229, 229, 291, 291], "M": [49, 49, 50, 50, 59, 59, 66, 66, 70, 70, 76, 76, 77, 77, 85, 85, 97, 97, 133, 133, 170, 170, 174, 174, 189, 189, 229, 229, 291, 291], "X": [50, 50, 64, 64, 73, 73, 76, 76, 88, 88, 106, 106, 109, 109, 110, 110, 119, 119, 135, 135, 159, 159, 173, 173, 235, 235, 236, 236, 261, 261], "R": [54, 54, 57, 57, 73, 73, 78, 78, 88, 88, 106, 106, 109, 109, 110, 110, 119, 119, 136, 136, 160, 160, 172, 172, 235, 235, 236, 236, 261, 261]}, "dispersion_cm-1": {"(ζ, 0, 0)": {"ζ = 0": [-84, -84, -75, -75, 0, 0, 0, 30, 30, 34, 34, 53, 57, 58, 58, 79, 98, 102, 102, 133, 133, 148, 168, 194, 212, 212, 225, 262, 262, 282], "ζ = 1/4*": [21, 31, 31, 39, 42, 52, 63, 64, 64, 67, 77, 79, 82, 83, 97, 98, 101, 102, 107, 125, 147, 149, 170, 184, 219, 221, 237, 254, 261, 267], "ζ = 1/2": [50, 50, 64, 64, 73, 73, 76, 76, 88, 88, 106, 106, 109, 109, 110, 110, 119, 119, 135, 135, 159, 159, 173, 173, 235, 235, 236, 236, 261, 261]}, "(ζ, ζ, 0)": {"ζ = 0": [-84, -84, -75, -75, 0, 0, 0, 30, 30, 34, 34, 53, 57, 58, 58, 79, 98, 102, 102, 133, 133, 148, 168, 194, 212, 212, 225, 262, 262, 282], "ζ = 1/4*": [40, 51, 52, 56, 61, 67, 71, 71, 72, 76, 82, 84, 88, 93, 94, 94, 96, 113, 113, 135, 148, 156, 169, 178, 205, 229, 230, 253, 257, 278], "ζ = 1/2": [49, 49, 50, 50, 59, 59, 66, 66, 70, 70, 76, 76, 77, 77, 85, 85, 97, 97, 133, 133, 170, 170, 174, 174, 189, 189, 229, 229, 291, 291]}, "(0, 0, ζ)": {"ζ = 0": [-84, -84, -75, -75, 0, 0, 0, 30, 30, 34, 34, 53, 57, 58, 58, 79, 98, 102, 102, 133, 133, 148, 168, 194, 212, 212, 225, 262, 262, 282], "ζ = 1/4*": [-84, -84, -75, -75, 10, 10, 17, 26, 26, 36, 36, 44, 57, 57, 65, 79, 97, 102, 102, 133, 133, 148, 174, 196, 212, 212, 225, 262, 262, 290], "ζ = 1/2": [-84, -84, -75, -75, 17, 17, 21, 21, 29, 35, 37, 37, 57, 57, 69, 80, 95, 102, 102, 133, 133, 149, 178, 198, 212, 212, 225, 262, 262, 298]}}, "density_of_states": {"bin_width_cm-1": 20, "percent_of_modes": [0, 3, 11, 19, 15, 11, 5, 4, 8, 2, 3, 6, 4, 4, 2], "percent_imaginary": 2.0}, "mean_frequency_cm-1": null, "zero_point_energy_meV_per_atom": null, "vibrational_entropy_J_per_K_mol_atoms": null, "isochoric_heat_capacity_J_per_K_mol_atoms": null}, "structure": {"origin_choice": 2, "cell": {"a": 4.281, "c": 15.387}, "sites": [["Sr", "2c", 0.25, 0.25, 0.0866], ["Sb", "2c", 0.25, 0.25, 0.6347], ["Te", "2c", 0.25, 0.25, 0.3967], ["Te", "2c", 0.25, 0.25, 0.8137], ["F", "2a", 0.75, 0.25, 0]], "relaxed_in": "r²SCAN+rVV10", "starting_structure": "a calculated one from the Alexandria database"}, "ground_state": {"method": "r²SCAN+rVV10", "program": "our DFT code", "energy_above_hull_meV_per_atom": 33, "magnetic_order": "none"}, "notes_on_the_results": {"notes": ["With so small a gap the electrons are smeared by 0.15 eV, as a metal's are, which can put some of them across it.", "There are imaginary modes at 2 of the 6 wavevectors that were calculated. The lowest calculated mode is 84i cm⁻¹ at Γ. It has 53% of its kinetic energy on Te and 47% on Sb, and moves the atoms mostly perpendicular to c. So the crystal, as calculated, would distort at 0 K, unless zero-point motion prevents it. Heat can make such a structure stable, which harmonic phonons can't show.", "The sums over the modes don't count as values, since they need every mode to be real. With every imaginary mode, which is 2.0% of all, taken as a real one of the same size, the sums over the zone give a mean frequency of 124 cm⁻¹, a zero-point energy of 23.0 meV per atom, and at 298 K an entropy of 42.3 and a heat capacity of 24.0 J/(K·mol of atoms).", "It's calculated as a metal, without LO–TO splitting, so if the real crystal has a gap, the top of each band of modes may be too low."]}, "run_times": {"this_property": ["Our DFT code, r²SCAN+rVV10 single point (10 atoms, 256 k-points): 14 s on 4 vCPUs (AMD EPYC).", "Our DFT code, r²SCAN+rVV10 single point, 31 runs: from 11 s (10 atoms, 256 k-points) to 2.0 min (20 atoms, 128 k-points) on 16 vCPUs, summing to 27 min.", "phonopy, phonon spectrum and thermal properties from given force constants (10 atoms): 2 s on 4 vCPUs (Intel Xeon).", "phonopy, phonon density of states from given force constants (10 atoms): 2 s on 4 vCPUs (Intel Xeon).", "phonopy, phonon dispersion from given force constants (10 atoms): 2 s on 4 vCPUs (Intel Xeon).", "Together these used 7.2 vCPU-hours."]}}